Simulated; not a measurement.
{"material": "amorphous SiO₂/largely crystalline HfO₂ with an oxide layer of 50% Sn and 50% Ti, at 10.9×10¹⁴ cations/cm²", "family": "thinner and thicker dipole layers between amorphous silica and largely crystalline hafnia", "design": {"dopant": "Ti", "codopant": "Sn", "share": 50, "cations": 12}, "added_cations_1e14_per_cm2": {"Sn": 5.44, "Ti": 5.44}, "method": "Learned potentials made this structure. NEP89 quenched the two films, and PET-MAD relaxed them, and then, with every mass set to 25 u, melted the middle of the stack at 5000 K, held it at 3200 K for 4.5 ps, cooled it to 1400 K in 9 ps and then to 100 K, and relaxed it. r²SCAN at 500 eV (PAW, Γ point, dipole correction) then relaxed it for up to 12 steps, towards 0.12 eV/Å. Atoms tagged 0 stayed where the potentials put them, and those tagged 2 moved as one body. The undoped stacks' and crystalline oxides' values were calculated beforehand in the DFT code, with the same PAW files. A threshold shift is the vacuum step of a blank, which is the same stack with a layer of HfO₂, less this stack's. The blank's layer has as many cations as this one. What HSE06 adds to the blank is taken from a blank with eight. No cell was tested for whether bonds still join the silica to the hafnia.", "check_against_measurements": "At this dose the method failed its check. With La, Al and Y, mean shifts from the blank were 0.37 V off, where predicting no shift gives 0.29, though the three came out in the measured order. From the stack with no layer, which wasn't the check's zero, they were 0.20 V off. The measured values were interpolated or scaled from other doses, and the other elements and quantities are unchecked at this one. No measured shift was compared for Sn. Measured with Ti alone, in other stacks: about +0.25 V for 1 nm of its oxide (Maeng et al., Applied Physics Letters 96, 082905, 2010).", "limits": "There is no silicon channel, gate metal or fixed charge, and the layer was put at the interface by hand. The potentials have no explicit long-range electrostatics. PET-MAD's energies favour large dipoles more than r²SCAN's do, so it probably exaggerates differences between layers. The slab's free faces can set its gap. The melt's height is fixed by an assumed volume for each oxide, which the added thickness mostly repeats.", "note": "This is one small glass. Its step scatters from glass to glass by 0.6 to 1.2 V, depending on the layer, so only the mean of many is a prediction. A state's shares are as the DFT code divides it among the atoms, and another division would give other shares.", "zero_of_the_shifts": "The blank only adds HfO₂ to HfO₂, which should shift nothing, yet its vacuum step lies 0.41 ± 0.05 V from that of the stack with no layer, for an unknown cause. So the zero of these shifts is unsure by about that much, and those from the blank were mostly more negative than the measured ones. This layer's mean shift is negative from the blank and positive from the stack with no layer, so the calculation doesn't show which way it moves a threshold.", "threshold_shift_of_all_cells_V": {"mean": -0.137, "standard_error": 0.065, "cells": 120, "mean_from_the_stack_with_no_layer": 0.294}, "r2SCAN": {"vacuum_step_hafnia_less_silica_eV": -1.476, "slab_gap_eV": 3.299, "highest_filled_state_shares": {"O": 0.95, "Si": 0.01, "Hf": 0.0, "Ti": 0.03, "Sn": 0.01}, "lowest_empty_state_shares": {"O": 0.36, "Si": 0.0, "Hf": 0.02, "Ti": 0.43, "Sn": 0.18}, "threshold_shift_V": -0.18, "largest_force_left_eV_per_angstrom": 0.115, "dopants": {"Sn": {"effective_coordination_number": 4.71, "oxygen_bond_angstrom": 2.014, "share_of_its_oxygens_on_Si": 0.38, "share_of_its_oxygens_on_Hf": 0.31}, "Ti": {"effective_coordination_number": 4.12, "oxygen_bond_angstrom": 1.852, "share_of_its_oxygens_on_Si": 0.17, "share_of_its_oxygens_on_Hf": 0.38}}, "Si_O_Si_bridges": 41, "oxygens_on_one_Si": 14, "O_O_bonds": 0}, "structure_from_the_learned_potentials": {"cell_angstrom": [10.5, 10.5, 31.0], "elements": "O Si O O Si O O O O O O O Si Si O O Si Si O O Si O O O O O O Si Si O Si Si O Si Si Si O Si O O O Si Si O O O O O Si Si O O Si Si O O O O O O Si O O O O Si O O O O Si O O O O Hf O O Hf O O O O O O O Hf O O O O O O Hf O O O O Hf O O O Hf Hf O O Hf Hf O O O O O O O O Hf O Hf O Hf Hf O Hf O Hf O Hf O Hf Hf O Hf O O Hf O Hf Hf O O Hf O Hf O O O Ti O O O O Sn O Ti Ti O O O O O O Sn Sn Ti O O O O O O O Sn Ti Ti O O O Sn Sn", "tags": "111010100010011100000100100111111011000101011111000100100001010010110010122222112211112221212122112212111122211111121222122221212111212122211211111111111111111111111111111111111111", "positions_angstrom": [[2.626, 8.042, 10.826], [4.682, 9.879, 12.013], [2.35, 3.272, 10.541], [10.174, 3.996, 5.485], [7.191, 1.029, 11.538], [6.128, 1.006, 5.963], [6.158, 0.014, 12.214], [4.032, 7.667, 8.586], [0.287, 7.834, 7.801], [8.171, 8.088, 8.15], [5.25, 2.864, 13.353], [9.475, 1.37, 5.876], [5.433, 10.312, 6.857], [3.29, 4.409, 9.756], [9.916, 8.636, 10.121], [9.004, 9.537, 12.423], [9.619, 8.668, 8.55], [2.504, 10.096, 7.119], [2.319, 4.42, 5.863], [2.261, 8.677, 6.316], [0.765, 8.012, 6.256], [6.945, 6.942, 10.23], [1.303, 0.606, 6.746], [10.314, 9.224, 5.646], [9.051, 6.874, 11.795], [5.412, 8.695, 6.54], [7.575, 3.194, 5.787], [3.95, 5.893, 14.24], [4.255, 2.985, 14.655], [6.679, 7.083, 12.802], [7.525, 6.396, 11.653], [9.412, 0.382, 13.279], [2.173, 5.579, 10.126], [4.936, 7.294, 7.282], [5.888, 7.918, 13.92], [1.173, 4.412, 10.851], [6.409, 2.52, 8.089], [6.594, 1.3, 9.15], [6.242, 6.45, 7.729], [4.804, 4.548, 10.198], [8.523, 5.543, 8.709], [9.801, 8.319, 11.709], [10.264, 0.127, 6.53], [9.413, 10.466, 14.874], [1.02, 5.054, 12.302], [3.406, 0.298, 12.348], [7.003, 8.751, 14.724], [10.059, 2.366, 16.067], [9.132, 2.937, 6.193], [0.816, 5.0, 6.117], [6.099, 10.469, 8.34], [4.615, 9.52, 10.427], [6.217, 2.586, 6.464], [9.75, 4.507, 8.582], [4.186, 5.496, 12.66], [9.269, 3.171, 7.797], [0.504, 5.069, 7.715], [4.152, 6.164, 6.406], [0.719, 6.55, 5.553], [4.976, 0.928, 18.18], [3.755, 4.588, 6.636], [0.973, 2.39, 19.904], [2.544, 9.824, 8.711], [3.454, 4.271, 8.2], [0.66, 8.166, 12.514], [7.463, 6.754, 8.722], [4.697, 8.688, 13.117], [4.823, 4.256, 18.102], [3.888, 0.28, 6.716], [4.923, 3.544, 6.138], [3.408, 8.748, 9.64], [9.679, 10.195, 7.993], [10.278, 7.138, 18.0], [2.726, 2.435, 23.495], [0.0, 2.427, 23.69], [4.13, 7.677, 23.985], [2.758, 0.678, 25.446], [8.01, 0.679, 25.446], [10.38, 4.074, 20.174], [1.292, 0.602, 21.608], [10.494, 5.924, 23.694], [8.004, 4.178, 25.461], [1.318, 4.121, 21.714], [8.964, 2.371, 19.737], [10.365, 7.94, 15.45], [2.255, 0.85, 17.247], [9.377, 4.174, 23.986], [2.754, 4.176, 25.456], [0.319, 0.672, 25.505], [0.813, 5.87, 20.033], [2.717, 5.921, 23.498], [6.567, 4.154, 21.666], [7.967, 5.922, 23.5], [7.584, 5.973, 21.408], [7.977, 2.438, 23.5], [0.0, 9.422, 23.686], [8.098, 6.545, 16.152], [3.837, 7.698, 21.675], [1.468, 2.426, 25.078], [8.007, 7.675, 25.451], [3.832, 4.301, 21.893], [5.565, 7.682, 25.515], [5.089, 7.763, 20.042], [10.34, 0.593, 20.053], [7.442, 1.338, 17.289], [8.722, 5.941, 19.72], [4.13, 4.178, 23.985], [6.719, 2.43, 25.082], [5.246, 9.426, 23.693], [6.559, 7.811, 21.534], [9.101, 0.724, 21.796], [10.072, 4.136, 18.099], [9.082, 7.59, 21.799], [9.082, 4.166, 21.773], [3.784, 2.458, 20.081], [0.315, 7.675, 25.51], [5.028, 4.19, 20.277], [5.57, 0.678, 25.508], [9.382, 7.673, 23.982], [5.563, 4.178, 25.514], [7.714, 9.473, 21.372], [4.136, 0.68, 23.981], [2.755, 7.675, 25.453], [6.714, 5.927, 25.085], [5.251, 2.43, 23.692], [7.72, 2.454, 21.342], [5.243, 5.93, 23.699], [2.403, 9.41, 21.341], [2.724, 9.425, 23.497], [2.316, 5.902, 21.43], [10.325, 7.697, 20.101], [4.708, 7.336, 18.072], [1.466, 9.422, 25.078], [3.816, 0.583, 21.86], [7.976, 9.425, 23.498], [2.344, 2.367, 21.439], [0.312, 4.174, 25.512], [9.387, 0.674, 23.98], [6.717, 9.427, 25.08], [9.022, 9.395, 19.921], [6.576, 0.709, 21.532], [1.463, 5.922, 25.082], [6.054, 5.964, 20.003], [5.022, 0.803, 20.216], [2.272, 5.965, 16.977], [10.298, 4.133, 10.059], [2.058, 8.745, 17.23], [3.805, 5.827, 17.874], [4.002, 4.543, 15.135], [6.272, 2.552, 19.735], [6.268, 9.488, 19.565], [6.154, 2.1, 10.681], [0.501, 0.576, 16.191], [1.292, 7.699, 21.634], [2.084, 0.895, 13.441], [1.074, 7.389, 16.682], [3.482, 5.754, 19.74], [4.786, 9.565, 16.551], [5.12, 6.832, 14.862], [7.342, 4.791, 11.783], [3.69, 9.606, 19.654], [1.005, 9.369, 19.795], [5.528, 4.085, 11.907], [8.768, 5.614, 17.714], [9.124, 2.454, 17.562], [1.758, 10.354, 14.819], [10.051, 0.731, 17.989], [0.336, 1.05, 12.857], [8.123, 9.052, 17.227], [5.047, 2.264, 15.831], [2.816, 2.367, 14.241], [2.55, 6.711, 14.168], [5.954, 2.707, 17.509], [3.356, 10.03, 17.63], [8.538, 8.278, 15.677], [7.823, 0.644, 10.047], [7.657, 3.866, 17.408], [8.26, 1.433, 12.674], [2.036, 6.811, 12.243], [6.466, 10.058, 17.469]]}, "structure_after_r2SCAN": {"cell_angstrom": [10.5, 10.5, 31.0], "elements": "O Si O O Si O O O O O O O Si Si O O Si Si O O Si O O O O O O Si Si O Si Si O Si Si Si O Si O O O Si Si O O O O O Si Si O O Si Si O O O O O O Si O O O O Si O O O O Si O O O O Hf O O Hf O O O O O O O Hf O O O O O O Hf O O O O Hf O O O Hf Hf O O Hf Hf O O O O O O O O Hf O Hf O Hf Hf O Hf O Hf O Hf O Hf Hf O Hf O O Hf O Hf Hf O O Hf O Hf O O O Ti O O O O Sn O Ti Ti O O O O O O Sn Sn Ti O O O O O O O Sn Ti Ti O O O Sn Sn", "tags": "111010100010011100000100100111111011000101011111000100100001010010110010122222112211112221212122112212111122211111121222122221212111212122211211111111111111111111111111111111111111", "positions_angstrom": [[2.621, 8.052, 10.819], [4.59, 9.945, 12.002], [2.348, 3.316, 10.561], [10.174, 3.996, 5.485], [7.107, 1.058, 11.535], [6.128, 1.006, 5.963], [6.067, 0.068, 12.239], [4.032, 7.667, 8.586], [0.287, 7.834, 7.801], [8.171, 8.088, 8.15], [5.143, 2.959, 13.378], [9.475, 1.37, 5.876], [5.433, 10.312, 6.857], [3.259, 4.456, 9.744], [9.876, 8.606, 10.128], [8.951, 9.595, 12.405], [9.619, 8.668, 8.55], [2.504, 10.096, 7.119], [2.319, 4.42, 5.863], [2.261, 8.677, 6.316], [0.765, 8.012, 6.256], [6.935, 6.959, 10.224], [1.303, 0.606, 6.746], [10.314, 9.224, 5.646], [8.954, 6.94, 11.898], [5.412, 8.695, 6.54], [7.575, 3.194, 5.787], [3.812, 5.956, 14.247], [4.084, 3.063, 14.63], [6.509, 7.093, 12.773], [7.449, 6.436, 11.674], [9.312, 0.446, 13.264], [2.116, 5.61, 10.08], [4.936, 7.294, 7.282], [5.737, 7.956, 13.877], [1.152, 4.441, 10.843], [6.409, 2.52, 8.089], [6.594, 1.3, 9.15], [6.242, 6.45, 7.729], [4.763, 4.645, 10.212], [8.523, 5.543, 8.709], [9.741, 8.354, 11.722], [10.264, 0.127, 6.53], [9.281, 10.543, 14.856], [0.974, 5.109, 12.278], [3.321, 0.38, 12.326], [6.845, 8.826, 14.649], [9.814, 2.459, 16.048], [9.132, 2.937, 6.193], [0.816, 5.0, 6.117], [6.099, 10.469, 8.34], [4.576, 9.563, 10.424], [6.217, 2.586, 6.464], [9.75, 4.507, 8.582], [4.065, 5.552, 12.669], [9.269, 3.171, 7.797], [0.504, 5.069, 7.715], [4.152, 6.164, 6.406], [0.719, 6.55, 5.553], [4.675, 0.968, 18.147], [3.755, 4.588, 6.636], [0.614, 2.447, 19.867], [2.544, 9.824, 8.711], [3.454, 4.271, 8.2], [0.617, 8.212, 12.496], [7.463, 6.754, 8.722], [4.553, 8.736, 13.086], [4.501, 4.294, 18.094], [3.888, 0.28, 6.716], [4.923, 3.544, 6.138], [3.402, 8.753, 9.63], [9.679, 10.195, 7.993], [9.942, 7.206, 17.96], [2.286, 2.489, 23.459], [-0.44, 2.481, 23.654], [3.69, 7.73, 23.949], [2.318, 0.732, 25.41], [7.57, 0.732, 25.411], [10.009, 4.124, 20.158], [0.892, 0.653, 21.572], [10.054, 5.977, 23.658], [7.564, 4.231, 25.425], [0.914, 4.172, 21.685], [8.606, 2.419, 19.7], [10.131, 7.987, 15.378], [2.015, 0.962, 17.266], [8.937, 4.228, 23.95], [2.314, 4.229, 25.42], [-0.121, 0.726, 25.469], [0.441, 5.922, 19.999], [2.278, 5.975, 23.462], [6.167, 4.193, 21.642], [7.527, 5.975, 23.464], [7.194, 6.023, 21.366], [7.537, 2.491, 23.464], [-0.439, 9.475, 23.65], [7.838, 6.595, 16.093], [3.427, 7.748, 21.638], [1.028, 2.48, 25.042], [7.567, 7.728, 25.415], [3.416, 4.359, 21.85], [5.126, 7.735, 25.479], [4.707, 7.805, 20.016], [9.975, 0.641, 20.026], [7.153, 1.392, 17.294], [8.343, 6.02, 19.665], [3.69, 4.232, 23.949], [6.279, 2.483, 25.046], [4.807, 9.48, 23.658], [6.153, 7.868, 21.507], [8.697, 0.782, 21.759], [9.748, 4.192, 18.071], [8.671, 7.637, 21.759], [8.675, 4.227, 21.727], [3.422, 2.503, 20.054], [-0.124, 7.729, 25.474], [4.651, 4.238, 20.258], [5.13, 0.732, 25.472], [8.942, 7.726, 23.946], [5.123, 4.231, 25.478], [7.323, 9.521, 21.329], [3.696, 0.733, 23.946], [2.315, 7.728, 25.417], [6.274, 5.98, 25.05], [4.811, 2.484, 23.657], [7.338, 2.5, 21.297], [4.803, 5.983, 23.663], [2.01, 9.458, 21.296], [2.284, 9.479, 23.461], [1.924, 5.96, 21.39], [9.945, 7.753, 20.074], [4.372, 7.38, 18.039], [1.027, 9.476, 25.042], [3.411, 0.628, 21.818], [7.536, 9.479, 23.462], [1.961, 2.424, 21.396], [-0.127, 4.227, 25.476], [8.947, 0.728, 23.944], [6.277, 9.48, 25.044], [8.656, 9.457, 19.896], [6.176, 0.756, 21.497], [1.023, 5.975, 25.046], [5.681, 6.011, 19.984], [4.638, 0.847, 20.185], [1.968, 6.036, 16.912], [10.283, 4.128, 10.061], [1.722, 8.841, 17.203], [3.476, 5.867, 17.844], [3.847, 4.61, 15.145], [5.912, 2.602, 19.7], [5.934, 9.519, 19.521], [6.092, 2.111, 10.653], [0.3, 0.697, 16.166], [0.882, 7.757, 21.608], [1.977, 0.957, 13.418], [0.768, 7.456, 16.671], [3.126, 5.821, 19.704], [4.53, 9.611, 16.502], [4.987, 6.893, 14.852], [7.27, 4.827, 11.814], [3.34, 9.651, 19.61], [0.642, 9.415, 19.75], [5.443, 4.166, 11.927], [8.442, 5.657, 17.67], [8.84, 2.505, 17.519], [1.635, 10.476, 14.846], [9.778, 0.8, 17.945], [0.233, 1.118, 12.845], [7.834, 9.111, 17.203], [4.8, 2.283, 15.821], [2.646, 2.483, 14.166], [2.428, 6.777, 14.155], [5.654, 2.758, 17.508], [3.08, 10.075, 17.558], [8.31, 8.325, 15.666], [7.798, 0.649, 10.076], [7.345, 3.923, 17.372], [8.158, 1.487, 12.677], [1.986, 6.853, 12.221], [6.182, 10.112, 17.466]]}, "run_times": ["melt and quench of 2 cells with the learned potential PET-MAD, 64 runs (180 atoms): 2,502 to 6,397 s each on 4 vCPUs (AMD EPYC, Intel Xeon).", "r²SCAN relaxation, 127 runs (180 atoms): 124 to 801 s each on 16 vCPUs (AMD EPYC, Intel Xeon).", "HSE06 single point, 4 runs (180 atoms): 538 to 1,555 s each on 16 vCPUs (AMD EPYC, Intel Xeon)."]}